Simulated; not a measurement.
{"formula": "BiMnGeO5", "space_group": "C2/c", "property": "band gap", "method": {"name": "HSE06, without phonons or spin–orbit coupling, but for the values that name the coupling", "program": "dft", "known_error": "In our tests on 44 magnetic insulators of 3d metals, HSE06 missed the measured gap, mostly an edge of absorption, by 0.7 eV on average, and was usually too wide."}, "notes": ["Whether the gap is direct is judged in the zone of the magnetic cell, which is twice as large as the crystal's primitive cell and folds its bands.", "Excitations within a partly filled d shell can absorb light far below this gap.", "That is with the moments along c, and is only an estimate, since a magnet's band edges may be other states in the two methods.", "The remaining notes are on the crystal's structure and ground state.", "r²SCAN+U can choose the wrong magnetic order, or give one to a crystal that really has none."], "values": {"band_gap_eV": 3.05, "gap_type": "direct", "least_direct_gap_eV": 3.05, "band_gap_with_spin_orbit_eV": 3.02, "sizes_of_the_largest_moments_within_atomic_spheres_μB": {"Mn": 3.32}}, "structure": {"cell": {"a": 6.609, "b": 9.536, "c": 6.959, "beta": 113.32}, "sites": [["Bi", "4e", 0, 0.3063, 0.25], ["Mn", "4a", 0, 0, 0], ["Ge", "4e", 0, 0.6619, 0.25], ["O", "4e", 0, 0.0797, 0.25], ["O", "8f", 0.1079, 0.2287, 0.6084], ["O", "8f", 0.1966, 0.4447, 0.9354]], "relaxed_in": "r²SCAN+U (U = 1.7 eV on Mn)", "starting_structure": "a calculated one from the Alexandria database"}, "ground_state": {"method": "r²SCAN+U", "program": "dft", "energy_above_hull_meV_per_atom": 16, "band_gap_eV": 1.77, "band_gap_with_spin_orbit_eV": 1.73, "magnetic_order": "antiferromagnetic"}, "notes_on_the_results": {"notes": ["The gap with spin–orbit coupling is HSE06's, less the 0.03 eV that the coupling takes from the gap in r²SCAN+U on this structure."]}, "run_times": {"this_property": ["HSE06 single point with band energies (32 atoms, 24 k-points, bands at 6 k-points, spin-polarised): 2.0 min on 16 vCPUs (AMD EPYC)."]}}